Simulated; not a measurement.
{"property": "local vibrational modes of a defect", "host": "bulk 2H-WS₂", "formula": "WS2", "defect": "N on a site of S paired with Ta on a site of W", "symbol": "N_S–Ta_W", "charge": "-1", "space_group_of_the_host": "P6_3/mmc", "series": ["Local modes of N on a site of S paired with another defect, in bulk 2H-WS₂", "Local modes of N_S–Ta_W in bulk 2H-WS₂, by charge", "Local modes of N_S–Ta_W(-1) across hosts"], "method": "Every value is calculated by DFT, and not measured, in the plane-wave PAW program VASP 6.6.1, and is in the meta-GGA r²SCAN unless it's under another method's name. The cell has 72 sites, on the measured lattice (Schutte et al., Journal of Solid State Chemistry, 1987, doi:10.1016/0022-4596(87)90057-0), with one mean-value k-point, a cutoff of 500 eV and the PAW files N_GW_new, S_GW, Ta_sv_GW and W_sv_GW. Its charge has a uniform background, and its forces no correction for that. Each run began with a rough one in PBEsol, from neutral atoms, whose mismatch in charge can set off a BRMIX warning there. The form and spin that it starts from were the lowest at this charge in HSE06, in a search of many sites, shapes and spins in our DFT code, on an earlier build, in which this charge is stable for some Fermi levels. That leaves out states whose carrier spreads into the host's bands. Such a search misses a lower form in about 4% of cases. r²SCAN relaxed that start, and moved the light atom (N#1) by ±0.02 Å along three axes. The other force constants began as the perfect supercell's in r²SCAN, with guessed springs for new bonds. Those that a local mode needs were then calculated, by further moves along it, until at least 95% of it lay along calculated moves. That analysis is by our own code. To compare methods, the screened hybrid HSE06 and the GGAs PBEsol and RPBE were each set to relax the defect in that cell, and to move it there along the highest of those modes, up to three (only the highest of a degenerate set), allowing for a small change in their shape. All keep that one lattice. Each method's own would change its values. There is no dispersion term, spin–orbit coupling, temperature or zero-point expansion of the lattice.", "lab_check": "For modes of heavier atoms, r²SCAN passed a check against 45 measured lines in semiconductors, with none in an oxide. It found no mode for one. Its harmonic values of the rest were 2.0% off on average and 9% at worst, and its changes between defects in one host were 8% off, with the right sign in 269 of the 270 that were over 3%. HSE06 was about 2% off, and PBEsol and RPBE 3 to 4% too low. Over both H and heavier atoms, 45 isotope shifts were 4.6% off. Most of the measured lines were read in abstracts, reviews and tables, and no mode in a gap of the host's bands was among them.", "known_error": "In 95 defects in oxides, nitrides and other crystals with wide gaps, a cell of about twice this size changed local modes by 0.5% on average and 2.6% at most, but for one that relaxed otherwise. A 2×2×2 k-mesh changed those of about 120 defects by 0.2% on average and 3% at most. Harder PAW files at 950 eV changed 115 defects' modes by 0.5% on average and 7% at most. Moving every atom changed three defects' by at most 0.2%. A mode near a band's edge can count as local in one cell and not in another, and one can be missed if it's weakly localised, above all in a gap, or if it lies mostly on a displaced neighbour. Under 1,000 cm⁻¹ HSE06's values, which come from its forces, are now and then rough. ", "definitions": "A local mode here lies outside the perfect crystal's phonon bands (over 1% above their top, or in a gap and 2.5% clear of them), and has at least 30% of its kinetic energy on the light atoms and their neighbours. The defect's other atoms may have modes of their own, which are given apart, and only where they were calculated and lie over 2% above the bands. The point group is that of the atoms within about 3 Å of the defect, to 0.05 Å. Modes that it makes degenerate are given as one, at their mean, since the cell's shape and its k-points can split them, and can lower the point group too. Wavenumbers are harmonic unless they're called anharmonic, and are for each element's commonest isotope. Whether a mode shows in infrared absorption or Raman scattering isn't calculated. A light atom's force constants and own wavenumbers are with every other atom held, along its three principal axes, and aren't lines of a spectrum. Its quartiles are those of the wavenumbers among which its kinetic energy along that axis is shared once all atoms move. Inside the host's bands these are rough, since they rest mostly on the perfect crystal's force constants, and are no sharp lines. A small v is a vacancy.", "structure_in_r²SCAN": {"shape": "One N lies 0.56 Å from a 3-fold site of S, with 2 W at 2.01 Å and 1 Ta at 2.03 Å. One Ta lies on a 6-fold site of W, with 1 N at 2.03 Å, 5 S at 2.45 to 2.47 Å and 2 W at 3.02 Å. Those two atoms are 2.03 Å apart.", "point_group": "Cs", "atoms_Å": {"N#1": "0.000 0.000 0.000", "W#2": "-1.490 -0.867 1.024", "W#3": "0.007 1.726 1.028", "Ta#4": "1.532 -0.885 1.003"}, "largest_force_left_eV/Å": 0.009}, "electrons_in_r²SCAN": {"net_spin_μB": 1, "moments_in_the_atoms'_spheres_μB": {"N#1": 0.15}, "least_gap_within_one_spin_at_the_k_point_eV": 0.73, "energies_of_other_net_spins_above_it_unrelaxed_eV": {"3 μB": 1.79}}, "top_of_the_host's_phonon_bands_in_r²SCAN": "449 cm⁻¹, from the force constants of a perfect cell of 120 sites. Those lack the long-range field of the longest longitudinal optical waves, which may lie higher, or in a gap. Without that field a gap among the optical bands can also close, and a mode in it then isn't listed.", "local_modes": [{"r²SCAN_wavenumber_cm⁻¹": 618, "degeneracy": 1, "lies": "38% above the host's phonon bands", "shares_of_its_kinetic_energy": {"N#1": 0.92}, "moves_for_a_longest_of_1": {"N#1": "0.39 -0.18 -0.91"}, "changes_of_bonds_with_those_moves": {"N#1–W#2": 0.71, "N#1–W#3": 0.65}, "direction_of_N#1's_move": "25° from the c axis", "isotopes_in_r²SCAN": [{"change": "¹⁵N in place of ¹⁴N at N#1", "wavenumber_cm⁻¹": 599, "shift_cm⁻¹": -19.2}], "by_method_cm⁻¹": {"r²SCAN": 618, "HSE06": 627, "PBEsol": 606, "RPBE": 598}, "methods'_range_as_%_of_their_mean": 4.7}, {"r²SCAN_wavenumber_cm⁻¹": 609, "degeneracy": 1, "lies": "35% above the host's phonon bands", "motion": "It mainly stretches Ta#4–N#1.", "shares_of_its_kinetic_energy": {"N#1": 0.95, "Ta#4": 0.02}, "moves_for_a_longest_of_1": {"N#1": "-0.82 0.41 -0.40"}, "changes_of_bonds_with_those_moves": {"N#1–W#2": -0.22, "N#1–W#3": -0.15, "N#1–Ta#4": 1.04}, "direction_of_N#1's_move": "66° from the c axis", "isotopes_in_r²SCAN": [{"change": "¹⁵N in place of ¹⁴N at N#1", "wavenumber_cm⁻¹": 589, "shift_cm⁻¹": -19.5}], "by_method_cm⁻¹": {"r²SCAN": 609, "HSE06": 613, "PBEsol": 597, "RPBE": 590}, "methods'_range_as_%_of_their_mean": 3.8}, {"r²SCAN_wavenumber_cm⁻¹": 573, "degeneracy": 1, "lies": "27% above the host's phonon bands", "shares_of_its_kinetic_energy": {"N#1": 0.96}, "moves_for_a_longest_of_1": {"N#1": "-0.45 -0.89 -0.02"}, "changes_of_bonds_with_those_moves": {"N#1–W#2": -0.74, "N#1–W#3": 0.81}, "direction_of_N#1's_move": "89° from the c axis", "isotopes_in_r²SCAN": [{"change": "¹⁵N in place of ¹⁴N at N#1", "wavenumber_cm⁻¹": 554, "shift_cm⁻¹": -18.6}], "by_method_cm⁻¹": {"r²SCAN": 573, "HSE06": 571, "PBEsol": 570, "RPBE": 558}, "methods'_range_as_%_of_their_mean": 2.6}, {"r²SCAN_wavenumber_cm⁻¹": 197, "degeneracy": 1, "lies": "in the gap between the host's phonon bands, from 190 to 299 cm⁻¹", "motion": "It's mostly a motion of other atoms, with under a tenth of its kinetic energy on N#1.", "shares_of_its_kinetic_energy": {"Ta#4": 0.26, "W#2": 0.25, "W#3": 0.23}, "moves_for_a_longest_of_1": {"N#1": "0.01 0.00 0.77", "W#2": "-0.90 -0.38 0.00", "W#3": "-0.05 0.94 0.01", "Ta#4": "0.90 -0.43 0.01"}, "changes_of_bonds_with_those_moves": {"N#1–W#2": 0.45, "N#1–W#3": 0.41, "N#1–Ta#4": 0.48}}], "light_atoms_in_r²SCAN": [{"atom": "N#1", "neighbours_Å": {"W#2": 2.005, "W#3": 2.009, "Ta#4": 2.034}, "principal_axes": [{"axis": "0.77 -0.37 -0.51", "force_constant_eV/Å²": 18.6, "own_wavenumber_cm⁻¹": 602, "quartiles_cm⁻¹": [610, 620, 620]}, {"axis": "0.45 -0.25 0.86", "force_constant_eV/Å²": 18.1, "own_wavenumber_cm⁻¹": 592, "quartiles_cm⁻¹": [610, 610, 620]}, {"axis": "0.45 0.89 0.02", "force_constant_eV/Å²": 16.3, "own_wavenumber_cm⁻¹": 563, "quartiles_cm⁻¹": [570, 570, 570]}]}], "bonds_by_method_Å": {"mean from N#1 to W#2 and W#3": {"r²SCAN": 2.007, "HSE06": 2.001, "PBEsol": 2.004, "RPBE": 2.019}}, "host_crystal": {"primitive_cell_Å": ["3.1530 0.0000 0.0000", "-1.5765 2.7306 0.0000", "0.0000 0.0000 12.3230"], "supercell_matrices": {"72 sites": [[-2, 2, 0], [-4, -2, 0], [1, 0, 1]]}}, "run_times": ["r²SCAN relaxation, force constants and local modes, in VASP, in the small cell (72 atoms): 7,184 s on 16 vCPUs (Intel Xeon).", "HSE06 relaxation and displacements, in VASP, in the small cell (72 atoms): 9,139 s on 32 vCPUs (AMD EPYC).", "PBEsol relaxation and displacements, in VASP, in the small cell (72 atoms): 1,060 s on 16 vCPUs (Intel Xeon).", "RPBE relaxation and displacements, in VASP, in the small cell (72 atoms): 1,318 s on 16 vCPUs (AMD EPYC).", "r²SCAN single point at another spin, in VASP, in the small cell (72 atoms): 219 s on 16 vCPUs (AMD EPYC)."]}